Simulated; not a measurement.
{"formula": "AlN", "space_group": "P6_3mc", "property": "the optical frequencies, with the atoms that move in each", "method": {"name": "lattice dynamics at Γ, starting from the crystal as relaxed in r²SCAN+D3", "program": "our DFT code", "run_in": "r²SCAN+D3", "as_run": ["Our DFT code calculated the vibrations at Γ by perturbation theory in r²SCAN+D3, for the relaxed crystal."], "in_general": "The harmonic frequencies at the zone centre of the primitive cell are calculated in the ground state's own method and magnetic order, for a metal or an insulator. They leave out the longitudinal shift, anharmonicity and the rest of the zone, so they can't show that a crystal is stable. Against 15 or more crystals' measurements, r²SCAN's and HSE06's highest frequency was typically 2 or 3% off, more if soft. Our DFT code gives the force constants, or VASP the forces on displaced atoms, from which our own scripts take them. The scripts impose the crystal's symmetry and the acoustic sum rule, and find the modes."}, "notes": ["Our DFT code calculated the vibrations at Γ by perturbation theory in r²SCAN+D3, for the relaxed crystal."], "values": {"lowest_optical_vibration_at_Γ_in_cm⁻¹": 250, "highest_vibration_at_Γ_without_the_longitudinal_shift_in_cm⁻¹": 747}, "structure": {"cell": {"a": 3.098, "c": 4.961}, "sites": [["Al", "2b", "1/3", "2/3", 0], ["N", "2b", "1/3", "2/3", 0.3818]], "relaxed_in": "r²SCAN+D3", "starting_structure": "a measured one from the Crystallography Open Database"}, "notes_on_the_results": {"notes": ["Optical vibrations at Γ in cm⁻¹, each with the element that has the largest share of its kinetic energy: 250 (×2, 71% Al), 564 (100% Al), 629 (66% N), 674 (×2, 71% N), 686 (×2, 66% N), 747 (100% N). In a polar crystal these are the transverse frequencies.", "Each element's frequency in cm⁻¹, if one of its atoms moved in every primitive cell, all in step, with the other atoms held, as a root mean square over sites and directions: Al 433 and N 595. That leaves out the forces between an atom and its own copies, the nearest 3.1 Å away, so an atom that moved alone could be far faster. The root mean square of all the frequencies at Γ, with the three acoustic ones as zero, is 520 cm⁻¹."]}, "run_times": {"this_calculation": ["Our DFT code, r²SCAN+D3 DFPT Γ-point phonons with their ground state (4 atoms, 320 k-points): 9 s on 4 vCPUs (Intel Xeon)."]}}